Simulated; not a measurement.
{"formula": "BaYMn2S5", "space_group": "P4/mmm", "property": "Bader charges", "method": {"name": "r²SCAN, with Bader's analysis of the density", "program": "our DFT code", "known_error": "In our tests on over 100 crystals, our DFT code's and VASP's mean charges of an element differed by 0.01 e in the median, and by about 0.3 e at most, in perchlorates, where our DFT code's match a calculation with all the electrons."}, "notes": ["Sites are numbered by element in the order of the structure's list, and are given only where an element's atoms differ by 0.05 e or more.", "A Bader charge is not an oxidation state: in a salt it's usually smaller, and in an alloy it also counts how the atoms share the space.", "Our own script averages the atoms' charges, and gives any maximum of the density on a bond between two like atoms of a non-metal or metalloid to those atoms.", "Electrons between the atoms, as in an electride, count as an atom's unless the density has a maximum there.", "The remaining notes are on the crystal's structure and ground state.", "Without a U, r²SCAN can turn an insulating sulfide or selenide with moments into a metal, as r²SCAN did GaV₄S₈ in our tests, though most such metals had no gap in HSE06 either.", "r²SCAN can give a metal moments that are too large, or that the real one lacks, and can choose the wrong order."], "values": {"mean_charges_e": {"Ba": 1.56, "Y": 2.07, "Mn": 1.26, "S": -1.23}, "charges_of_unlike_sites_e": {"S1": -1.29, "S2": -1.22}, "mean_basin_volumes_Å3": {"Ba": 27.4, "Y": 14.6, "Mn": 11.5, "S": 26.8}}, "structure": {"cell": {"a": 4.685, "c": 9.084}, "sites": [["Ba", "1a", 0, 0, 0], ["Y", "1b", 0, 0, 0.5], ["Mn", "2h", 0.5, 0.5, 0.2587], ["S", "1c", 0.5, 0.5, 0], ["S", "4i", 0, 0.5, 0.314]], "relaxed_in": "r²SCAN", "starting_structure": "a calculated one from the Open Quantum Materials Database"}, "ground_state": {"method": "r²SCAN", "program": "our DFT code", "energy_above_hull_meV_per_atom": 69, "magnetic_order": "antiferromagnetic"}, "run_times": {"this_property": ["Our DFT code, r²SCAN single point with Bader charges (9 atoms, 432 k-points, spin-polarised): 65 s on 4 vCPUs (AMD EPYC)."]}}